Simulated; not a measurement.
{"formula": "Sr2YbNbO6", "space_group": "P2_1/c", "property": "relaxed structure and ground state", "method": {"name": "r²SCAN+D4", "program": "dft", "in_general": "The crystal is relaxed with density functional theory in a plane-wave PAW code, using r²SCAN+D4, with spin. That is r²SCAN, a meta-GGA functional, with the D4 correction for dispersion forces. DFT starts from a learned potential's guess (PET-MAD or PET-OMat) where that lies near the starting structure, and from the starting structure too where the guess goes far. A few collinear magnetic orders are tried wherever a moment survives, and the relaxation keeps the starting symmetry unless such an order lowers it. All this is at 0 K, for perfectly ordered crystals, without zero-point energy, spin–orbit coupling or a Hubbard U. D4 adds an attraction between pairs of atoms, whose strength goes by their elements, their numbers of neighbours and their estimated charges, and a term for triples. For many elements the pairs' strength can change abruptly with the number of neighbours, which put steps of up to 40 meV per atom in the energies of their measured crystals as we scaled the cells. Such steps turned up with Be, Na, Mg, K, Ca, Cr, Mn, Fe, Co, Ni, Rb, Sr, Tc, Ru, Pd, In, Sn, Cs, Ba, Eu, Re, Os, Tl and Pb, though seldom with some of them. Smaller ones, of up to about 7 meV per atom, also turned up with some of the other elements, most often Mo and W.", "caveats": ["r²SCAN binds trivalent Yb too weakly, by about 0.6 eV for each Yb atom beyond its usual error, and divalent YbCl₂ by 0.4, in our tests against measurement. It also puts Yb's filled 4f levels too high, which narrows the gap of a compound of divalent Yb or closes it."]}, "notes": ["r²SCAN binds trivalent Yb too weakly, by about 0.6 eV for each Yb atom beyond its usual error, and divalent YbCl₂ by 0.4, in our tests against measurement. It also puts Yb's filled 4f levels too high, which narrows the gap of a compound of divalent Yb or closes it.", "The dispersion term of r²SCAN+D4 can change abruptly with an atom's number of neighbours. As we scaled measured crystals' cells, this put steps of up to 14 meV per atom in the energies of some with Sr. We didn't check this crystal or its elements' references for such a step. One could make its cell and energy wrong."], "values": {"volume_Å3_per_atom": 13.74, "density_g_per_cm3": 6.49, "formation_energy_eV_per_atom": -3.344, "band_gap_eV": 1.02, "least_direct_gap_eV": 1.04, "magnetic_order": "antiferromagnetic", "net_spin_moment_μB_per_formula_unit": 0.0, "largest_atomic_spin_moment_μB": 0.94}, "structure": {"cell": {"a": 5.776, "b": 5.822, "c": 9.992, "beta": 125.1}, "sites": [["Sr", "4e", 0.2572, 0.0336, 0.7498], ["Yb", "2a", 0, 0, 0], ["Nb", "2d", 0.5, 0, 0.5], ["O", "4e", 0.1858, 0.0223, 0.263], ["O", "4e", 0.2658, 0.7021, 0.0388], ["O", "4e", 0.3439, 0.2257, 0.0432]], "relaxed_in": "r²SCAN+D4", "starting_structure": "a measured one from the Crystallography Open Database", "before_relaxation": {"space_group": "P2_1/c", "cell": {"a": 5.791, "b": 5.822, "c": 10.031, "beta": 125.13}, "sites": [["Sr", "4e", 0.2549, 0.0271, 0.7489], ["Yb", "2a", 0, 0, 0], ["Nb", "2d", 0.5, 0, 0.5], ["O", "4e", 0.192, 0.015, 0.262], ["O", "4e", 0.265, 0.699, 0.035], ["O", "4e", 0.338, 0.227, 0.037]]}}, "measured": ["Measured at 295 K: a = 5.791 Å, b = 5.822 Å, c = 10.031 Å and β = 125.13° (Yang et al., Acta Crystallographica B, 1999; COD 2003132). The relaxed volume is 0.6% smaller. In the measured cell, the relaxed fractional coordinates put every atom within 0.06 Å of its measured place."], "notes_on_the_results": {"notes": ["Relaxed Sr₂YbNbO₆: space group P2_1/c, 20 atoms in the primitive cell, 13.74 Å³ per atom, 6.49 g/cm³", "Neighbours: Sr has 10 O (8 at 2.51 to 2.90 and 2 at 3.27 to 3.31 Å) [2 more O at 3.45 to 3.49 Å]. Yb has 6 O (4 at 2.20 and 2 at 2.21 Å) [YbO₆ octahedron]. Nb has 6 O (4 at 1.99 and 2 at 2.00 Å) [NbO₆ octahedron]. O1 has 1 Nb at 1.99 Å, 1 Yb at 2.20 Å and 4 Sr (2 at 2.51 to 2.63 and 2 at 3.27 to 3.31 Å). O2 has 1 Nb at 1.99 Å, 1 Yb at 2.20 Å and 3 Sr (1 at 2.54, 1 at 2.78 and 1 at 2.90 Å). O3 has 1 Nb at 2.00 Å, 1 Yb at 2.21 Å and 3 Sr (1 at 2.53, 1 at 2.77 and 1 at 2.90 Å). The shortest Sr–Yb distance is 3.40 Å and Sr–Nb 3.40 Å.", "Formation energy: −3.344 eV per atom, from fcc Sr (space group Fm-3m, ferromagnetic in r²SCAN+D4, unlike the real metal; the moments lower it by about 8 meV per atom), fcc Yb (space group Fm-3m), bcc Nb (space group Im-3m) and O₂ molecules.", "Magnetism: antiferromagnetic, with no net moment. Spins are opposed in 1/3 of the Yb–Yb pairs at 5.78 Å and in all at 5.80 Å. The spins form alternating (100) layers, 4.7 Å apart. The moments within atomic spheres, whose radii are about 0.4 of each atom's shortest bond and so grow with it, are Yb ±0.94 μB.", "This is the lowest state found from nine collinear starts. On the structure relaxed from parallel spins, rougher runs with fewer k-points give the states these energies in meV per Yb, by the share of Yb–Yb pairs that are opposed: this order (all at 5.76 Å, none at 5.78 Å, all at 5.80 Å and none at 5.84 Å), −1.3; all at 5.76 Å, all at 5.78 Å, none at 5.80 Å and none at 5.84 Å, −1.3; parallel, 0; none at 5.76 Å, half at 5.78 Å, half at 5.80 Å and none at 5.84 Å, 0.0. With each relaxed and with the full k-points, this state lies 7.3 meV per Yb below parallel spins. The list leaves out further states, from +0.1 up.", "Band gap (r²SCAN+D4): 1.02 eV, indirect. The least direct gap is 1.04 eV. That is in the zone of the magnetic cell, which is twice as large as the crystal's primitive cell and folds its bands."]}, "run_times": {"this_calculation": ["r²SCAN+D4 single point, 3 runs (20 atoms): from 40 s (48 k-points, light settings) to 4.0 min (36 k-points, spin-polarised) on 4 vCPUs (Intel Xeon), summing to 6.5 min.", "r²SCAN+D4 single point, 13 runs (spin-polarised): from 22 s (40 atoms, 32 k-points, light settings) to 5.6 min (40 atoms, 80 k-points) on 16 vCPUs, summing to 22 min.", "r²SCAN+D4 relaxation, 2 runs (spin-polarised): 3.0 min (20 atoms, 72 k-points, 9 steps) and 16 min (40 atoms, 80 k-points, 6 steps) on 16 vCPUs.", "r²SCAN+D4 single point with band energies, 2 runs (40 atoms, 80 k-points, spin-polarised): 3.5 min (bands at 30 k-points) and 3.9 min (bands at 56 k-points) on 16 vCPUs (AMD EPYC).", "Together these used 13 vCPU-hours."]}}